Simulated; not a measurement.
{"formula": "GeSiS3", "space_group": "P2_1/c", "property": "point defect", "of": {"defect": "N on S's site", "site": ["S", "4e", 0.2169, 0.5296, 0.4398]}, "method": {"name": "HSE06 supercell at one k-point, with the atoms held where r²SCAN+rVV10 left them after a search in PBEsol, and corrected for its size", "program": "VASP 6.6.1, with our DFT code for the band gap and the permittivities, and pydefect 0.10.1 for the correction", "known_error": "Only two deep acceptors' levels were checked, which were 0.06 and 0.13 eV deeper than measured; it binds localised holes less deeply than our study in r²SCAN, by up to 2 eV in the widest gaps."}, "notes": ["Only the nearest neighbours are listed, so longer bonds may be left out.", "The remaining notes are on the crystal's structure and ground state.", "The gap in r²SCAN+rVV10 is typically 20 to 30% too narrow, by our tests."], "caution": "Some of these results are doubtful; see the notes after them.", "structure": {"cell": {"a": 7.05, "b": 10.491, "c": 6.562, "beta": 107.14}, "sites": [["Ge", "4e", 0.1244, 0.0429, 0.2774], ["Si", "4e", 0.3083, 0.7245, 0.4861], ["S", "4e", 0.0492, 0.664, 0.9], ["S", "4e", 0.2169, 0.5296, 0.4398], ["S", "4e", 0.5084, 0.7355, 0.8039]], "relaxed_in": "r²SCAN+rVV10", "starting_structure": "a calculated one from the Alexandria database"}, "values": {"host_band_gap_eV": 2.9, "stable_charges": [1, 0, -1], "transition_levels": [{"charges": "+1/0", "above_valence_band_eV": 0.42, "below_conduction_band_eV": 2.48}, {"charges": "0/-1", "above_valence_band_eV": 0.76, "below_conduction_band_eV": 2.14}]}, "ground_state": {"method": "r²SCAN+rVV10", "program": "our DFT code", "energy_above_hull_meV_per_atom": 26, "magnetic_order": "none"}, "notes_on_the_results": {"notes": ["Charges from +1 to −1 were calculated, in a supercell of 60 atoms whose images lie 10.5 Å apart. There, at one mean-value k-point, away from Γ, VASP relaxed eleven defect structures with PBEsol, and then, with r²SCAN+rVV10, the best at each charge that the defect held. A relaxation stops, often at its first step in the second functional, once it is predicted to gain under 4 meV more in the first or 8 meV in the second, and that gain is counted. One that runs out of steps may have up to 50 meV left. The size correction (after Kumagai and Oba) uses a static permittivity of 5.9 to 14.5 by axis. Of three sites it is on the one that is lowest at a charge of −1, by 0.10 and 0.25 eV in PBEsol. Its other charges were started only there, and on another site its levels may differ.", "VASP then ran HSE06 on four of the defect's structures and on the perfect cell, with the atoms held. Those are the states that were stable in r²SCAN or might become so, and the hybrid hasn't tested any other charge. The valence-band top is the perfect cell's highest level, moved by r²SCAN's step from its k-point to the true top, and the gap of 2.9 eV is HSE06's by our DFT code.", "As the Fermi level rises through the gap, the defect's charge goes from +1 to 0, then −1. (+1/0) lies 0.42 eV above the valence-band top and 2.48 eV below the conduction-band bottom. (0/−1) lies 0.76 eV above the valence-band top and 2.14 eV below the conduction-band bottom.", "Counting from the valence-band top, the study from r²SCAN+rVV10's energies, in the same gap, has (+1/0) unsettled at 0.06 eV; (0/−1) at 0.99 eV. That study's energy at a charge of 0 isn't plain r²SCAN's, whose self-interaction tends to spread a carrier. The trapped hole's energy is taken from its orbital, as calculated in the same structure without that carrier.", "At a charge of −1, it has 1 Si at 1.69 Å and 2 Ge at 1.94 Å, where S had 1 Si at 2.14 Å and 2 Ge at 2.41 to 2.60 Å, and lies 0.7 Å off the site. At a charge of 0, with one unpaired electron and 83% of the atoms' spin on one Ge, one N and two S, it has 1 Si at 1.71 Å and 2 Ge at 1.87 to 1.98 Å, where S had 1 Si at 2.14 Å and 2 Ge at 2.41 to 2.60 Å, and lies 0.7 Å off the site. At a charge of +1, it has 1 Si at 1.72 Å and 2 Ge at 1.82 to 2.02 Å, where S had 1 Si at 2.14 Å and 2 Ge at 2.41 to 2.60 Å, and lies 0.5 Å off the site, and one Ge atom has moved 0.9 Å towards the defect's site.", "With self-interaction taken out, the study in r²SCAN traps a hole 0.99 eV from the valence-band top, at a charge of 0. Methods can differ by half an eV or more on such a carrier, even on one structure.", "In the study in r²SCAN, the last hole at a charge of +1 is bound hardly more deeply, if at all, than one that traps itself in the perfect crystal, which gains perhaps 0.18 eV with its self-interaction avoided. So it may belong or pass to the host, and that charge may not be stable. HSE06 often makes so wide a gap too narrow, by a few tenths of an eV or, in the widest, by over 2 eV, so levels may lie further from one edge or both than is given, and one just inside the true gap may be missed."]}, "run_times": {"this_property": ["Our DFT code, r²SCAN single point, 2 runs (20 atoms): 10 s (24 k-points) and 17 s (90 k-points) on 4 vCPUs (Intel Xeon 6975P-C).", "Our DFT code, r²SCAN single point with band energies, 3 runs (20 atoms, 24 k-points): from 11 s (bands at 17 k-points) to 36 s (bands at 78 k-points) on 4 vCPUs, summing to 65 s.", "Our DFT code, r²SCAN single point with band energies (20 atoms, 48 k-points, bands at 4 k-points): 3 s on one H100 GPU.", "Our DFT code, HSE06 single point with band energies (20 atoms, 24 k-points, bands at 2 k-points): 3.9 min on 16 vCPUs (AMD EPYC).", "Our DFT code, r²SCAN DFPT Γ-point phonons, permittivity and Born charges with their ground state (20 atoms, 32 k-points, further k-points of its own for the field's response): 2.5 min on 4 vCPUs (AMD EPYC 9R45).", "pydefect, finite-size charge corrections, 20 runs: 2 to 5 s each on 4 vCPUs (AMD EPYC), summing to 63 s.", "Its runs, timed or not, include those on the perfect crystal, and the semilocal search for the defect's structures."]}}